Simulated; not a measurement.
{"formula": "IrPdAs", "space_group": "P4/nmm", "property": "plasma frequency and Fermi velocity", "method": {"name": "r²SCAN", "program": "The DFT code and BoltzTraP2 26.3.1", "known_error": "In our tests on 28 metals, its plasma frequencies missed the measured ones by 13% in the median and were mostly too high, most of all in the magnets Fe and FeSn, at 1.7 and 2.6 times the measured."}, "notes": ["BoltzTraP2 interpolated the bands from 495 irreducible k-points. The sums over the Fermi surface are at 300 K, without spin–orbit coupling. The plasma frequency is Drude's, unscreened. All electrons are taken to have one mean free path λ, which isn't calculated. Correlations that make electrons heavier are left out."], "structure": {"origin_choice": 2, "cell": {"a": 3.946, "c": 6.147}, "sites": [["Ir", "2a", 0.75, 0.25, 0], ["Pd", "2c", 0.25, 0.25, 0.3702], ["As", "2c", 0.25, 0.25, 0.7586]], "relaxed_in": "r²SCAN", "starting_structure": "a calculated one from the Alexandria database"}, "values": {"plasma_frequency_eV": 3.08, "rms_fermi_velocity_1e5_m_per_s": 6.81, "resistivity_times_mean_free_path_1e-16_ohm_m2": 35.5, "lowest_plasma_frequency_eV": 2.78, "highest_plasma_frequency_eV": 3.22, "resistivity_times_mean_free_path_along_best_axis_1e-16_ohm_m2": 32.6, "resistivity_times_mean_free_path_along_worst_axis_1e-16_ohm_m2": 43.4}, "ground_state": {"method": "r²SCAN", "program": "dft", "energy_above_hull_meV_per_atom": 74, "magnetic_order": "none"}, "notes_on_the_results": {"notes": ["The plasma frequency is 3.22 eV in the ab plane and 2.78 along c, with a root mean square of 3.08. On their own k-mesh, these sums have 0.13 states per eV and atom at the Fermi level.", "The resistivity times λ is 32.6 × 10⁻¹⁶ Ω m² in the ab plane and 43.4 along c, with a harmonic mean of 35.5."]}, "run_times": {"this_property": ["r²SCAN single point with band energies, 4 runs (6 atoms, 490 k-points): from 14 s (bands at 84 k-points) to 22 s (bands at 320 k-points) on 4 vCPUs (Intel Xeon), summing to 70 s.", "r²SCAN single point with band energies (6 atoms, 490 k-points, bands at 495 k-points): 5 s on 16 vCPUs (AMD EPYC).", "BoltzTraP2, band interpolation and Boltzmann transport, 3 runs (6 atoms, 4 bands): from 5 s (84 irreducible k-points) to 6 s (495 irreducible k-points) on 4 vCPUs (Intel Xeon), summing to 16 s.", "Together these used 7.1 vCPU-minutes."]}}